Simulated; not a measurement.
{"formula": "TmMn6Ga2Sn4", "space_group": "P6/mmm", "property": "Bader charges", "method": {"name": "r²SCAN, with Bader's analysis of the density", "program": "our DFT code", "known_error": "In our tests on ten compounds of lanthanides with 4f in the core, our DFT code's charge on the lanthanide was 0.03 to 0.08 e higher than VASP's, and no other element's differed by more."}, "notes": ["Sites are numbered by element in the order of the structure's list, and are given only where an element's atoms differ by 0.05 e or more.", "A range is over the atoms of one site, which the magnetic order or its distortion makes unlike.", "A Bader charge is not an oxidation state: in a salt it's usually smaller, and in an alloy it also counts how the atoms share the space.", "Our own script averages the atoms' charges, and gives any maximum of the density on a bond between two like atoms of a non-metal or metalloid to those atoms.", "Electrons between the atoms, as in an electride, count as an atom's unless the density has a maximum there.", "The values leave out spin–orbit coupling.", "The remaining notes are on the crystal's structure and ground state.", "Tm is calculated as trivalent, with its 4f electrons held in the core, so their moment and levels are left out. Its PAW file is pslibrary's, regenerated with an added f projector that was set by agreement with VASP.", "r²SCAN puts grey tin, the reference for Sn, about 0.1 eV per atom too far below white tin, the metal (against the real difference in Mehl et al., arXiv:2010.07168). So a metal's formation energy can be about 0.1 eV too high for each Sn atom, as our fit to measured intermetallics also finds, with a wide scatter. That changes its energy above the hull only where elemental Sn is a competing phase.", "r²SCAN can give a metal moments that are too large, or that the real one lacks, and can choose the wrong order.", "r²SCAN's large moments on Mn made several metals' volumes over 5% too large in our tests."], "caution": "The crystal's structure or ground state is in some doubt; see the notes after the results.", "values": {"mean_charges_e": {"Tm": 1.56, "Mn": 0.23, "Ga": -0.74, "Sn": -0.37}, "charges_of_unlike_sites_e": {"Ga": {"from": -0.8, "to": -0.69}, "Sn1": {"from": -0.31, "to": -0.24}, "Sn2": -0.46}, "mean_basin_volumes_Å3": {"Tm": 16.2, "Mn": 14.1, "Ga": 19.3, "Sn": 23.6}}, "structure": {"cell": {"a": 5.526, "c": 8.846}, "sites": [["Tm", "1a", 0, 0, 0], ["Mn", "6i", 0.5, 0, 0.2324], ["Ga", "2c", "1/3", "2/3", 0], ["Sn", "2d", "1/3", "2/3", 0.5], ["Sn", "2e", 0, 0, 0.3356]], "relaxed_in": "r²SCAN", "starting_structure": "a calculated one from the Materials Project"}, "ground_state": {"method": "r²SCAN", "program": "our DFT code", "energy_above_hull_meV_per_atom": 7, "magnetic_order_without_4f_moments": "antiferromagnetic"}, "notes_on_the_results": {"notes": ["The remaining notes are on the crystal's structure and ground state.", "In its magnetic order, a distortion strains the crystal by up to 0.9% and shifts atoms by up to 0.05 Å, which is averaged out in the structure that is given."]}, "run_times": {"this_property": ["Our DFT code, r²SCAN single point with Bader charges (26 atoms, 300 k-points, spin-polarised): 5.6 min on 16 vCPUs (AMD EPYC)."]}}